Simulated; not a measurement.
{"material": "amorphous La₀.₈Al₀.₂O₁.₅ on GaN", "family": "amorphous insulators on GaN and silicon carbide", "design": {"channel": "GaN", "host": "La", "guest": "Al", "share": 0.2, "nitrogen": 0}, "what": "one periodic stack of amorphous La₀.₈Al₀.₂O₁.₅ and GaN(0001), with two interfaces", "formula": "Al8Ga120La32H18N120O69", "method": "Quenched from the melt with the learned potential PET-MAD, and partly relaxed in r²SCAN with the channel's inner planes held. The barriers use this stack's line-up, HSE06 edges for the channel, and dielectric-dependent PBE0 edges for the vibrating glass. The channel is two mirrored halves, whose backs are capped with hydrogen and face each other across a gap.", "check_against_measurements": {"summary": "Barriers for holes were compared with 18 photoemission values from three groups, mostly of simple oxides on GaN. A change of insulator within one group's values was 0.63 eV off, against 1.03 eV for predicting no change, but among the metal oxides alone it was hardly better than predicting no change. Barriers for electrons failed the same check (1.6 eV off, no better than no change), and oxynitrides, the interface's own dipole and the other properties are unchecked.", "properties": {"barrier for holes": {"bar": "missed, with an error in a change of 0.63 eV, where 0.5 was allowed and predicting no change gives 1.03", "least_change_taken_as_resolved": "0.65 eV"}}, "failed": {"barrier for electrons": "an error in a change of 1.63 eV, against a bar of 0.50 and 1.60 for predicting no change"}}, "known_limit": "Against 12 measured cases on GaN and SiC, ten of this method's conduction edges were within about 0.8 eV, as often high as low. MgO's was about 3 eV too low, and that of an oxide of Al and Ti 1.5 eV too high. So a change in the barrier for electrons between insulators was no better than predicting none.", "caveats": ["By our own rule, a cell is partly crystallised if its cations' strongest Bragg peak is over half a perfect crystal's. Glassy ones have 0.15 to 0.4 of it, and some lie between.", "The hybrid's gaps of these glasses can miss those of real films by about 2 eV either way. Silica's is 9.9 eV against a measured 8.9 (Afanas'ev and Stesmans, 2000), and MgO's barriers on GaN are 2.3 eV for holes and 0.1 for electrons, against a measured 1.2 and 2.8 (Supardan and colleagues, 2019)."], "against_photoemission": "This very pair wasn't compared. In the check's La₂O₃ on GaN, the barrier for holes is 0.97 eV below one group's measured value. This design may miss by another amount.", "quench_ps": 13.8, "partly_crystallised": false, "strongest_bragg_peak_of_the_cations": 0.36, "barriers_ev": {"electrons": 1.846, "holes": 0.488}, "r2scan_gap_at_one_k_point_ev": 2.141, "largest_force_left_ev_angstrom": 0.049, "structure_from_learned_potential": {"lattice_angstrom": [[9.567, 5.524, 0.0], [-9.567, 5.524, 0.0], [0.0, 0.0, 47.147]], "sites_fractional": [["Ga", 0.0009, 0.5017, 0.5862], ["Ga", 0.1681, 0.8339, 0.5975], ["Ga", 0.9994, 0.9964, 0.5983], ["Ga", 0.1749, 0.3343, 0.594], ["Ga", 0.3322, 0.6604, 0.5981], ["Ga", 0.335, 0.1645, 0.5858], ["Ga", 0.5036, 0.5012, 0.5934], ["Ga", 0.6627, 0.8307, 0.5987], ["Ga", 0.5064, 0.0037, 0.5969], ["Ga", 0.6694, 0.3278, 0.5921], ["Ga", 0.8368, 0.6711, 0.5928], ["Ga", 0.8369, 0.1686, 0.5979], ["N", 0.1698, 0.6688, 0.5819], ["N", 0.3353, 0.9969, 0.5815], ["N", 0.165, 0.162, 0.5811], ["N", 0.3377, 0.5014, 0.5809], ["N", 0.4966, 0.8308, 0.5833], ["N", 0.5025, 0.3318, 0.5798], ["N", 0.6691, 0.6706, 0.581], ["N", 0.8339, 0.9993, 0.584], ["N", 0.6724, 0.164, 0.5809], ["N", 0.8336, 0.5005, 0.5794], ["N", 0.0055, 0.8364, 0.5818], ["N", 0.0045, 0.3344, 0.5818], ["Ga", 0.1701, 0.6696, 0.5396], ["Ga", 0.334, 0.9969, 0.5394], ["Ga", 0.1637, 0.1652, 0.5391], ["Ga", 0.3341, 0.5014, 0.5399], ["Ga", 0.5002, 0.8327, 0.5415], ["Ga", 0.5018, 0.3352, 0.5383], ["Ga", 0.667, 0.6688, 0.5399], ["Ga", 0.8326, 0.9989, 0.5417], ["Ga", 0.6674, 0.1649, 0.5399], ["Ga", 0.8321, 0.5006, 0.5381], ["Ga", 0.0015, 0.8349, 0.5404], ["Ga", 0.9995, 0.3307, 0.5393], ["N", 0.0, 0.5, 0.5264], ["N", 0.1667, 0.8333, 0.5264], ["N", 0.0, 0.0, 0.5264], ["N", 0.1667, 0.3333, 0.5264], ["N", 0.3333, 0.6667, 0.5264], ["N", 0.3333, 0.1667, 0.5264], ["N", 0.5, 0.5, 0.5264], ["N", 0.6667, 0.8333, 0.5264], ["N", 0.5, 0.0, 0.5264], ["N", 0.6667, 0.3333, 0.5264], ["N", 0.8333, 0.6667, 0.5264], ["N", 0.8333, 0.1667, 0.5264], ["Ga", 0.0, 0.5, 0.4849], ["Ga", 0.1667, 0.8333, 0.4849], ["Ga", 0.0, 0.0, 0.4849], ["Ga", 0.1667, 0.3333, 0.4849], ["Ga", 0.3333, 0.6667, 0.4849], ["Ga", 0.3333, 0.1667, 0.4849], ["Ga", 0.5, 0.5, 0.4849], ["Ga", 0.6667, 0.8333, 0.4849], ["Ga", 0.5, 0.0, 0.4849], ["Ga", 0.6667, 0.3333, 0.4849], ["Ga", 0.8333, 0.6667, 0.4849], ["Ga", 0.8333, 0.1667, 0.4849], ["N", 0.1667, 0.6667, 0.4714], ["N", 0.3333, 1.0, 0.4714], ["N", 0.1667, 0.1667, 0.4714], ["N", 0.3333, 0.5, 0.4714], ["N", 0.5, 0.8333, 0.4714], ["N", 0.5, 0.3333, 0.4714], ["N", 0.6667, 0.6667, 0.4714], ["N", 0.8333, 1.0, 0.4714], ["N", 0.6667, 0.1667, 0.4714], ["N", 0.8333, 0.5, 0.4714], ["N", 0.0, 0.8333, 0.4714], ["N", 1.0, 0.3333, 0.4714], ["Ga", 0.1667, 0.6667, 0.4298], ["Ga", 0.3333, 1.0, 0.4298], ["Ga", 0.1667, 0.1667, 0.4298], ["Ga", 0.3333, 0.5, 0.4298], ["Ga", 0.5, 0.8333, 0.4298], ["Ga", 0.5, 0.3333, 0.4298], ["Ga", 0.6667, 0.6667, 0.4298], ["Ga", 0.8333, 1.0, 0.4298], ["Ga", 0.6667, 0.1667, 0.4298], ["Ga", 0.8333, 0.5, 0.4298], ["Ga", 0.0, 0.8333, 0.4298], ["Ga", 1.0, 0.3333, 0.4298], ["N", 0.0, 0.5, 0.4163], ["N", 0.1667, 0.8333, 0.4163], ["N", 0.0, 0.0, 0.4163], ["N", 0.1667, 0.3333, 0.4163], ["N", 0.3333, 0.6667, 0.4163], ["N", 0.3333, 0.1667, 0.4163], ["N", 0.5, 0.5, 0.4163], ["N", 0.6667, 0.8333, 0.4163], ["N", 0.5, 0.0, 0.4163], ["N", 0.6667, 0.3333, 0.4163], ["N", 0.8333, 0.6667, 0.4163], ["N", 0.8333, 0.1667, 0.4163], ["Ga", 0.0, 0.5, 0.3748], ["Ga", 0.1667, 0.8333, 0.3748], ["Ga", 0.0, 0.0, 0.3748], ["Ga", 0.1667, 0.3333, 0.3748], ["Ga", 0.3333, 0.6667, 0.3748], ["Ga", 0.3333, 0.1667, 0.3748], ["Ga", 0.5, 0.5, 0.3748], ["Ga", 0.6667, 0.8333, 0.3748], ["Ga", 0.5, 0.0, 0.3748], ["Ga", 0.6667, 0.3333, 0.3748], ["Ga", 0.8333, 0.6667, 0.3748], ["Ga", 0.8333, 0.1667, 0.3748], ["N", 0.1667, 0.6667, 0.3612], ["N", 0.3333, 1.0, 0.3612], ["N", 0.1667, 0.1667, 0.3612], ["N", 0.3333, 0.5, 0.3612], ["N", 0.5, 0.8333, 0.3612], ["N", 0.5, 0.3333, 0.3612], ["N", 0.6667, 0.6667, 0.3612], ["N", 0.8333, 1.0, 0.3612], ["N", 0.6667, 0.1667, 0.3612], ["N", 0.8333, 0.5, 0.3612], ["N", 0.0, 0.8333, 0.3612], ["N", 1.0, 0.3333, 0.3612], ["H", 0.3333, 1.0, 0.3395], ["H", 0.1667, 0.1667, 0.3395], ["H", 0.3333, 0.5, 0.3395], ["H", 0.5, 0.8333, 0.3395], ["H", 0.6667, 0.6667, 0.3395], ["H", 0.6667, 0.1667, 0.3395], ["H", 0.8333, 0.5, 0.3395], ["H", 0.0, 0.8333, 0.3395], ["H", 1.0, 0.3333, 0.3395], ["Ga", 0.9996, 0.4963, 0.0016], ["Ga", 0.168, 0.8369, 0.0109], ["Ga", 0.9889, 0.9954, 0.9985], ["Ga", 0.1624, 0.3289, 0.0003], ["Ga", 0.3333, 0.6761, 0.001], ["Ga", 0.3264, 0.1592, 0.9986], ["Ga", 0.498, 0.4944, 0.9974], ["Ga", 0.6606, 0.8209, 0.0013], ["Ga", 0.5063, 0.9988, 0.9989], ["Ga", 0.6672, 0.3324, 0.9962], ["Ga", 0.843, 0.664, 0.9983], ["Ga", 0.8351, 0.1708, 0.0007], ["N", 0.1638, 0.6667, 0.0156], ["N", 0.3392, 0.001, 0.014], ["N", 0.161, 0.1604, 0.0129], ["N", 0.3328, 0.5025, 0.0116], ["N", 0.501, 0.8334, 0.0147], ["N", 0.4959, 0.3269, 0.0113], ["N", 0.6699, 0.6571, 0.0127], ["N", 0.8259, 0.9964, 0.0133], ["N", 0.6669, 0.1692, 0.0131], ["N", 0.8316, 0.4955, 0.0132], ["N", 0.9987, 0.8354, 0.014], ["N", 0.0016, 0.3324, 0.015], ["Ga", 0.1664, 0.664, 0.057], ["Ga", 0.3379, 0.0037, 0.0562], ["Ga", 0.1659, 0.1656, 0.0546], ["Ga", 0.3339, 0.5001, 0.0543], ["Ga", 0.5006, 0.8341, 0.0556], ["Ga", 0.5006, 0.3331, 0.0537], ["Ga", 0.6667, 0.6645, 0.0545], ["Ga", 0.8322, 0.9999, 0.0549], ["Ga", 0.6672, 0.1681, 0.0545], ["Ga", 0.8319, 0.4987, 0.0546], ["Ga", 0.9963, 0.8334, 0.0562], ["Ga", 0.0002, 0.3327, 0.0558], ["N", 0.0, 0.5, 0.0687], ["N", 0.1667, 0.8333, 0.0687], ["N", 0.0, 0.0, 0.0687], ["N", 0.1667, 0.3333, 0.0687], ["N", 0.3333, 0.6667, 0.0687], ["N", 0.3333, 0.1667, 0.0687], ["N", 0.5, 0.5, 0.0687], ["N", 0.6667, 0.8333, 0.0687], ["N", 0.5, 0.0, 0.0687], ["N", 0.6667, 0.3333, 0.0687], ["N", 0.8333, 0.6667, 0.0687], ["N", 0.8333, 0.1667, 0.0687], ["Ga", 0.0, 0.5, 0.1102], ["Ga", 0.1667, 0.8333, 0.1102], ["Ga", 0.0, 0.0, 0.1102], ["Ga", 0.1667, 0.3333, 0.1102], ["Ga", 0.3333, 0.6667, 0.1102], ["Ga", 0.3333, 0.1667, 0.1102], ["Ga", 0.5, 0.5, 0.1102], ["Ga", 0.6667, 0.8333, 0.1102], ["Ga", 0.5, 0.0, 0.1102], ["Ga", 0.6667, 0.3333, 0.1102], ["Ga", 0.8333, 0.6667, 0.1102], ["Ga", 0.8333, 0.1667, 0.1102], ["N", 0.1667, 0.6667, 0.1238], ["N", 0.3333, 1.0, 0.1238], ["N", 0.1667, 0.1667, 0.1238], ["N", 0.3333, 0.5, 0.1238], ["N", 0.5, 0.8333, 0.1238], ["N", 0.5, 0.3333, 0.1238], ["N", 0.6667, 0.6667, 0.1238], ["N", 0.8333, 1.0, 0.1238], ["N", 0.6667, 0.1667, 0.1238], ["N", 0.8333, 0.5, 0.1238], ["N", 0.0, 0.8333, 0.1238], ["N", 1.0, 0.3333, 0.1238], ["Ga", 0.1667, 0.6667, 0.1653], ["Ga", 0.3333, 1.0, 0.1653], ["Ga", 0.1667, 0.1667, 0.1653], ["Ga", 0.3333, 0.5, 0.1653], ["Ga", 0.5, 0.8333, 0.1653], ["Ga", 0.5, 0.3333, 0.1653], ["Ga", 0.6667, 0.6667, 0.1653], ["Ga", 0.8333, 1.0, 0.1653], ["Ga", 0.6667, 0.1667, 0.1653], ["Ga", 0.8333, 0.5, 0.1653], ["Ga", 0.0, 0.8333, 0.1653], ["Ga", 1.0, 0.3333, 0.1653], ["N", 0.0, 0.5, 0.1788], ["N", 0.1667, 0.8333, 0.1788], ["N", 0.0, 0.0, 0.1788], ["N", 0.1667, 0.3333, 0.1788], ["N", 0.3333, 0.6667, 0.1788], ["N", 0.3333, 0.1667, 0.1788], ["N", 0.5, 0.5, 0.1788], ["N", 0.6667, 0.8333, 0.1788], ["N", 0.5, 0.0, 0.1788], ["N", 0.6667, 0.3333, 0.1788], ["N", 0.8333, 0.6667, 0.1788], ["N", 0.8333, 0.1667, 0.1788], ["Ga", 0.0, 0.5, 0.2203], ["Ga", 0.1667, 0.8333, 0.2203], ["Ga", 0.0, 0.0, 0.2203], ["Ga", 0.1667, 0.3333, 0.2203], ["Ga", 0.3333, 0.6667, 0.2203], ["Ga", 0.3333, 0.1667, 0.2203], ["Ga", 0.5, 0.5, 0.2203], ["Ga", 0.6667, 0.8333, 0.2203], ["Ga", 0.5, 0.0, 0.2203], ["Ga", 0.6667, 0.3333, 0.2203], ["Ga", 0.8333, 0.6667, 0.2203], ["Ga", 0.8333, 0.1667, 0.2203], ["N", 0.1667, 0.6667, 0.2339], ["N", 0.3333, 1.0, 0.2339], ["N", 0.1667, 0.1667, 0.2339], ["N", 0.3333, 0.5, 0.2339], ["N", 0.5, 0.8333, 0.2339], ["N", 0.5, 0.3333, 0.2339], ["N", 0.6667, 0.6667, 0.2339], ["N", 0.8333, 1.0, 0.2339], ["N", 0.6667, 0.1667, 0.2339], ["N", 0.8333, 0.5, 0.2339], ["N", 0.0, 0.8333, 0.2339], ["N", 1.0, 0.3333, 0.2339], ["H", 0.3333, 1.0, 0.2556], ["H", 0.1667, 0.1667, 0.2556], ["H", 0.3333, 0.5, 0.2556], ["H", 0.5, 0.8333, 0.2556], ["H", 0.6667, 0.6667, 0.2556], ["H", 0.6667, 0.1667, 0.2556], ["H", 0.8333, 0.5, 0.2556], ["H", 0.0, 0.8333, 0.2556], ["H", 1.0, 0.3333, 0.2556], ["La", 0.0607, 0.3863, 0.6596], ["O", 0.9891, 0.5478, 0.6766], ["O", 0.1583, 0.3175, 0.9609], ["O", 0.0084, 0.1021, 0.7836], ["O", 0.7789, 0.815, 0.807], ["O", 0.1847, 0.289, 0.8546], ["O", 0.8429, 0.2923, 0.7036], ["La", 0.6176, 0.2274, 0.6748], ["La", 0.8258, 0.9995, 0.6665], ["La", 0.2163, 0.9689, 0.8684], ["La", 0.0079, 0.8694, 0.8051], ["O", 0.8534, 0.1952, 0.9618], ["La", 0.9941, 0.7634, 0.6692], ["O", 0.5268, 0.0052, 0.9604], ["O", 0.5323, 0.4899, 0.6309], ["O", 0.274, 0.7074, 0.8508], ["O", 0.6452, 0.8226, 0.6376], ["La", 0.4821, 0.9104, 0.7377], ["O", 0.6677, 0.1834, 0.8154], ["La", 0.7425, 0.8046, 0.8583], ["La", 0.1382, 0.7352, 0.9425], ["O", 0.6561, 0.8142, 0.9029], ["O", 0.6873, 0.3461, 0.6302], ["O", 0.6618, 0.4757, 0.6779], ["Al", 0.6796, 0.4385, 0.7408], ["O", 0.2308, 0.818, 0.7012], ["O", 0.3537, 0.5338, 0.8931], ["Al", 0.7662, 0.1338, 0.7221], ["O", 0.3138, 0.005, 0.7449], ["O", 0.9516, 0.9787, 0.9598], ["O", 0.8797, 0.4469, 0.8634], ["O", 0.4234, 0.3298, 0.8158], ["O", 0.057, 0.207, 0.6843], ["O", 0.519, 0.6284, 0.8396], ["O", 0.3568, 0.5318, 0.7882], ["O", 0.382, 0.0924, 0.6807], ["O", 0.8532, 0.5414, 0.7303], ["La", 0.4319, 0.7886, 0.887], ["La", 0.1919, 0.3065, 0.8046], ["Al", 0.0258, 0.1539, 0.8694], ["O", 0.8839, 0.0631, 0.8455], ["O", 0.6338, 0.7825, 0.9631], ["La", 0.3752, 0.84, 0.6618], ["O", 0.2908, 0.1098, 0.9604], ["Al", 0.2734, 0.9913, 0.7084], ["O", 0.5779, 0.5302, 0.7386], ["O", 0.6637, 0.3989, 0.777], ["O", 0.1769, 0.8328, 0.6361], ["O", 0.3157, 0.7111, 0.9629], ["La", 0.4654, 0.1705, 0.7926], ["La", 0.5393, 0.6145, 0.6731], ["O", 0.8657, 0.1986, 0.6363], ["La", 0.6942, 0.6403, 0.9354], ["La", 0.7146, 0.9857, 0.9396], ["O", 0.305, 0.6337, 0.6365], ["La", 0.4061, 0.7373, 0.8116], ["O", 0.547, 0.289, 0.7237], ["O", 0.4539, 0.7166, 0.7073], ["O", 0.9741, 0.8616, 0.7524], ["O", 0.0576, 0.0344, 0.8875], ["La", 0.1026, 0.7302, 0.7494], ["O", 0.0006, 0.6667, 0.7923], ["O", 0.707, 0.5711, 0.888], ["Al", 0.4343, 0.3597, 0.7246], ["O", 0.0885, 0.5105, 0.7305], ["La", 0.3046, 0.524, 0.9409], ["O", 0.1205, 0.5741, 0.9116], ["La", 0.8585, 0.4364, 0.8073], ["O", 0.3801, 0.1924, 0.8887], ["O", 0.2963, 0.3026, 0.7497], ["O", 0.6891, 0.1185, 0.7552], ["La", 0.8802, 0.3619, 0.931], ["O", 0.5122, 0.0302, 0.6347], ["Al", 0.8304, 0.5785, 0.8627], ["O", 0.3637, 0.3921, 0.6943], ["O", 0.0427, 0.3925, 0.8172], ["O", 0.1925, 0.3253, 0.6318], ["O", 0.5811, 0.9131, 0.8483], ["O", 0.89, 0.6783, 0.9597], ["La", 0.0767, 0.1044, 0.7355], ["O", 0.3035, 0.8972, 0.9063], ["La", 0.2279, 0.1802, 0.662], ["La", 0.1247, 0.1312, 0.9341], ["O", 0.727, 0.5274, 0.8314], ["O", 0.677, 0.3395, 0.9564], ["O", 0.1207, 0.9931, 0.6978], ["O", 0.6302, 0.0331, 0.6963], ["O", 0.5997, 0.8337, 0.7689], ["La", 0.4448, 0.4101, 0.8666], ["O", 0.4858, 0.4837, 0.9577], ["O", 0.8353, 0.6501, 0.6313], ["O", 0.6617, 0.1303, 0.9067], ["O", 0.7801, 0.7847, 0.6887], ["O", 0.0276, 0.5115, 0.9636], ["La", 0.7741, 0.0308, 0.7945], ["O", 0.2588, 0.0097, 0.8188], ["O", 0.0094, 0.993, 0.6373], ["O", 0.8447, 0.0291, 0.7241], ["Al", 0.9392, 0.4714, 0.7105], ["La", 0.4817, 0.1479, 0.9307], ["La", 0.5892, 0.5569, 0.7981], ["O", 0.3051, 0.7361, 0.765], ["La", 0.1163, 0.4775, 0.8663], ["O", 0.9664, 0.2429, 0.8922], ["La", 0.7506, 0.7839, 0.7365], ["La", 0.7367, 0.157, 0.8616], ["O", 0.9573, 0.7604, 0.8561], ["La", 0.305, 0.5436, 0.7403], ["Al", 0.6887, 0.4949, 0.6422]]}, "structure_after_r2scan": {"lattice_angstrom": [[9.567, 5.524, 0.0], [-9.567, 5.524, 0.0], [0.0, 0.0, 47.147]], "sites_fractional": [["Ga", 0.9997, 0.5017, 0.5868], ["Ga", 0.1651, 0.8328, 0.5979], ["Ga", 0.9961, 0.9956, 0.5987], ["Ga", 0.172, 0.3357, 0.5949], ["Ga", 0.3319, 0.6617, 0.5986], ["Ga", 0.3341, 0.1647, 0.5866], ["Ga", 0.501, 0.501, 0.5936], ["Ga", 0.6603, 0.8309, 0.5988], ["Ga", 0.504, 0.0041, 0.5972], ["Ga", 0.6679, 0.3282, 0.593], ["Ga", 0.834, 0.6704, 0.593], ["Ga", 0.8341, 0.1683, 0.5981], ["N", 0.1687, 0.6686, 0.5819], ["N", 0.3326, 0.9965, 0.5816], ["N", 0.164, 0.1631, 0.5818], ["N", 0.3354, 0.5014, 0.5811], ["N", 0.4953, 0.832, 0.5831], ["N", 0.5015, 0.3321, 0.5799], ["N", 0.6667, 0.6704, 0.581], ["N", 0.8319, 0.9996, 0.5838], ["N", 0.6702, 0.1647, 0.581], ["N", 0.8323, 0.5005, 0.5797], ["N", 0.0028, 0.8359, 0.5818], ["N", 0.0019, 0.3337, 0.5816], ["Ga", 0.1701, 0.6696, 0.54], ["Ga", 0.3337, 0.997, 0.5398], ["Ga", 0.1636, 0.1653, 0.5397], ["Ga", 0.3338, 0.5014, 0.5402], ["Ga", 0.4999, 0.8329, 0.5417], ["Ga", 0.5016, 0.3351, 0.5387], ["Ga", 0.6667, 0.6688, 0.5402], ["Ga", 0.8322, 0.999, 0.5419], ["Ga", 0.6672, 0.1651, 0.5403], ["Ga", 0.8319, 0.5005, 0.5386], ["Ga", 0.0012, 0.8348, 0.5407], ["Ga", 0.9993, 0.3308, 0.5397], ["N", 0.0, 0.5, 0.5264], ["N", 0.1667, 0.8333, 0.5264], ["N", 0.0, 0.0, 0.5264], ["N", 0.1667, 0.3333, 0.5264], ["N", 0.3333, 0.6667, 0.5264], ["N", 0.3333, 0.1667, 0.5264], ["N", 0.5, 0.5, 0.5264], ["N", 0.6667, 0.8333, 0.5264], ["N", 0.5, 0.0, 0.5264], ["N", 0.6667, 0.3333, 0.5264], ["N", 0.8333, 0.6667, 0.5264], ["N", 0.8333, 0.1667, 0.5264], ["Ga", 0.0, 0.5, 0.4849], ["Ga", 0.1667, 0.8333, 0.4849], ["Ga", 0.0, 0.0, 0.4849], ["Ga", 0.1667, 0.3333, 0.4849], ["Ga", 0.3333, 0.6667, 0.4849], ["Ga", 0.3333, 0.1667, 0.4849], ["Ga", 0.5, 0.5, 0.4849], ["Ga", 0.6667, 0.8333, 0.4849], ["Ga", 0.5, 0.0, 0.4849], ["Ga", 0.6667, 0.3333, 0.4849], ["Ga", 0.8333, 0.6667, 0.4849], ["Ga", 0.8333, 0.1667, 0.4849], ["N", 0.1667, 0.6667, 0.4714], ["N", 0.3333, 1.0, 0.4714], ["N", 0.1667, 0.1667, 0.4714], ["N", 0.3333, 0.5, 0.4714], ["N", 0.5, 0.8333, 0.4714], ["N", 0.5, 0.3333, 0.4714], ["N", 0.6667, 0.6667, 0.4714], ["N", 0.8333, 1.0, 0.4714], ["N", 0.6667, 0.1667, 0.4714], ["N", 0.8333, 0.5, 0.4714], ["N", 0.0, 0.8333, 0.4714], ["N", 1.0, 0.3333, 0.4714], ["Ga", 0.1667, 0.6667, 0.4298], ["Ga", 0.3333, 1.0, 0.4298], ["Ga", 0.1667, 0.1667, 0.4298], ["Ga", 0.3333, 0.5, 0.4298], ["Ga", 0.5, 0.8333, 0.4298], ["Ga", 0.5, 0.3333, 0.4298], ["Ga", 0.6667, 0.6667, 0.4298], ["Ga", 0.8333, 1.0, 0.4298], ["Ga", 0.6667, 0.1667, 0.4298], ["Ga", 0.8333, 0.5, 0.4298], ["Ga", 0.0, 0.8333, 0.4298], ["Ga", 1.0, 0.3333, 0.4298], ["N", 0.0, 0.5, 0.4163], ["N", 0.1667, 0.8333, 0.4163], ["N", 0.0, 0.0, 0.4163], ["N", 0.1667, 0.3333, 0.4163], ["N", 0.3333, 0.6667, 0.4163], ["N", 0.3333, 0.1667, 0.4163], ["N", 0.5, 0.5, 0.4163], ["N", 0.6667, 0.8333, 0.4163], ["N", 0.5, 0.0, 0.4163], ["N", 0.6667, 0.3333, 0.4163], ["N", 0.8333, 0.6667, 0.4163], ["N", 0.8333, 0.1667, 0.4163], ["Ga", 0.0, 0.5, 0.3748], ["Ga", 0.1667, 0.8333, 0.3748], ["Ga", 0.0, 0.0, 0.3748], ["Ga", 0.1667, 0.3333, 0.3748], ["Ga", 0.3333, 0.6667, 0.3748], ["Ga", 0.3333, 0.1667, 0.3748], ["Ga", 0.5, 0.5, 0.3748], ["Ga", 0.6667, 0.8333, 0.3748], ["Ga", 0.5, 0.0, 0.3748], ["Ga", 0.6667, 0.3333, 0.3748], ["Ga", 0.8333, 0.6667, 0.3748], ["Ga", 0.8333, 0.1667, 0.3748], ["N", 0.1667, 0.6667, 0.3612], ["N", 0.3333, 1.0, 0.3612], ["N", 0.1667, 0.1667, 0.3612], ["N", 0.3333, 0.5, 0.3612], ["N", 0.5, 0.8333, 0.3612], ["N", 0.5, 0.3333, 0.3612], ["N", 0.6667, 0.6667, 0.3612], ["N", 0.8333, 1.0, 0.3612], ["N", 0.6667, 0.1667, 0.3612], ["N", 0.8333, 0.5, 0.3612], ["N", 0.0, 0.8333, 0.3612], ["N", 1.0, 0.3333, 0.3612], ["H", 0.3333, 1.0, 0.3395], ["H", 0.1667, 0.1667, 0.3395], ["H", 0.3333, 0.5, 0.3395], ["H", 0.5, 0.8333, 0.3395], ["H", 0.6667, 0.6667, 0.3395], ["H", 0.6667, 0.1667, 0.3395], ["H", 0.8333, 0.5, 0.3395], ["H", 0.0, 0.8333, 0.3395], ["H", 1.0, 0.3333, 0.3395], ["Ga", 0.0003, 0.4976, 0.0022], ["Ga", 0.1688, 0.8385, 0.011], ["Ga", 0.9923, 0.9978, 0.9982], ["Ga", 0.1625, 0.3305, 0.0007], ["Ga", 0.3329, 0.6808, 0.001], ["Ga", 0.3261, 0.1606, 0.9992], ["Ga", 0.4947, 0.499, 0.9972], ["Ga", 0.665, 0.8286, 0.0007], ["Ga", 0.5069, 0.0014, 0.9984], ["Ga", 0.6637, 0.3327, 0.9964], ["Ga", 0.8391, 0.6634, 0.9978], ["Ga", 0.8348, 0.1727, 0.0], ["N", 0.1635, 0.6682, 0.0162], ["N", 0.34, 0.0024, 0.0144], ["N", 0.162, 0.1626, 0.0135], ["N", 0.331, 0.5061, 0.0121], ["N", 0.5027, 0.8363, 0.0145], ["N", 0.4947, 0.3313, 0.0114], ["N", 0.6689, 0.6608, 0.0124], ["N", 0.8299, 0.001, 0.0134], ["N", 0.667, 0.1712, 0.0133], ["N", 0.8307, 0.4962, 0.0131], ["N", 0.9979, 0.8343, 0.0137], ["N", 0.0008, 0.333, 0.0152], ["Ga", 0.1663, 0.6642, 0.057], ["Ga", 0.3383, 0.004, 0.056], ["Ga", 0.1658, 0.1659, 0.0546], ["Ga", 0.3336, 0.5008, 0.0541], ["Ga", 0.501, 0.8345, 0.0552], ["Ga", 0.5003, 0.3338, 0.0535], ["Ga", 0.6666, 0.665, 0.054], ["Ga", 0.8328, 0.0008, 0.0545], ["Ga", 0.6673, 0.1682, 0.0542], ["Ga", 0.8316, 0.4988, 0.0543], ["Ga", 0.9959, 0.8333, 0.0557], ["Ga", 0.9998, 0.3324, 0.0556], ["N", 0.0, 0.5, 0.0687], ["N", 0.1667, 0.8333, 0.0687], ["N", 0.0, 0.0, 0.0687], ["N", 0.1667, 0.3333, 0.0687], ["N", 0.3333, 0.6667, 0.0687], ["N", 0.3333, 0.1667, 0.0687], ["N", 0.5, 0.5, 0.0687], ["N", 0.6667, 0.8333, 0.0687], ["N", 0.5, 0.0, 0.0687], ["N", 0.6667, 0.3333, 0.0687], ["N", 0.8333, 0.6667, 0.0687], ["N", 0.8333, 0.1667, 0.0687], ["Ga", 0.0, 0.5, 0.1102], ["Ga", 0.1667, 0.8333, 0.1102], ["Ga", 0.0, 0.0, 0.1102], ["Ga", 0.1667, 0.3333, 0.1102], ["Ga", 0.3333, 0.6667, 0.1102], ["Ga", 0.3333, 0.1667, 0.1102], ["Ga", 0.5, 0.5, 0.1102], ["Ga", 0.6667, 0.8333, 0.1102], ["Ga", 0.5, 0.0, 0.1102], ["Ga", 0.6667, 0.3333, 0.1102], ["Ga", 0.8333, 0.6667, 0.1102], ["Ga", 0.8333, 0.1667, 0.1102], ["N", 0.1667, 0.6667, 0.1238], ["N", 0.3333, 1.0, 0.1238], ["N", 0.1667, 0.1667, 0.1238], ["N", 0.3333, 0.5, 0.1238], ["N", 0.5, 0.8333, 0.1238], ["N", 0.5, 0.3333, 0.1238], ["N", 0.6667, 0.6667, 0.1238], ["N", 0.8333, 1.0, 0.1238], ["N", 0.6667, 0.1667, 0.1238], ["N", 0.8333, 0.5, 0.1238], ["N", 0.0, 0.8333, 0.1238], ["N", 1.0, 0.3333, 0.1238], ["Ga", 0.1667, 0.6667, 0.1653], ["Ga", 0.3333, 1.0, 0.1653], ["Ga", 0.1667, 0.1667, 0.1653], ["Ga", 0.3333, 0.5, 0.1653], ["Ga", 0.5, 0.8333, 0.1653], ["Ga", 0.5, 0.3333, 0.1653], ["Ga", 0.6667, 0.6667, 0.1653], ["Ga", 0.8333, 1.0, 0.1653], ["Ga", 0.6667, 0.1667, 0.1653], ["Ga", 0.8333, 0.5, 0.1653], ["Ga", 0.0, 0.8333, 0.1653], ["Ga", 1.0, 0.3333, 0.1653], ["N", 0.0, 0.5, 0.1788], ["N", 0.1667, 0.8333, 0.1788], ["N", 0.0, 0.0, 0.1788], ["N", 0.1667, 0.3333, 0.1788], ["N", 0.3333, 0.6667, 0.1788], ["N", 0.3333, 0.1667, 0.1788], ["N", 0.5, 0.5, 0.1788], ["N", 0.6667, 0.8333, 0.1788], ["N", 0.5, 0.0, 0.1788], ["N", 0.6667, 0.3333, 0.1788], ["N", 0.8333, 0.6667, 0.1788], ["N", 0.8333, 0.1667, 0.1788], ["Ga", 0.0, 0.5, 0.2203], ["Ga", 0.1667, 0.8333, 0.2203], ["Ga", 0.0, 0.0, 0.2203], ["Ga", 0.1667, 0.3333, 0.2203], ["Ga", 0.3333, 0.6667, 0.2203], ["Ga", 0.3333, 0.1667, 0.2203], ["Ga", 0.5, 0.5, 0.2203], ["Ga", 0.6667, 0.8333, 0.2203], ["Ga", 0.5, 0.0, 0.2203], ["Ga", 0.6667, 0.3333, 0.2203], ["Ga", 0.8333, 0.6667, 0.2203], ["Ga", 0.8333, 0.1667, 0.2203], ["N", 0.1667, 0.6667, 0.2339], ["N", 0.3333, 1.0, 0.2339], ["N", 0.1667, 0.1667, 0.2339], ["N", 0.3333, 0.5, 0.2339], ["N", 0.5, 0.8333, 0.2339], ["N", 0.5, 0.3333, 0.2339], ["N", 0.6667, 0.6667, 0.2339], ["N", 0.8333, 1.0, 0.2339], ["N", 0.6667, 0.1667, 0.2339], ["N", 0.8333, 0.5, 0.2339], ["N", 0.0, 0.8333, 0.2339], ["N", 1.0, 0.3333, 0.2339], ["H", 0.3333, 1.0, 0.2556], ["H", 0.1667, 0.1667, 0.2556], ["H", 0.3333, 0.5, 0.2556], ["H", 0.5, 0.8333, 0.2556], ["H", 0.6667, 0.6667, 0.2556], ["H", 0.6667, 0.1667, 0.2556], ["H", 0.8333, 0.5, 0.2556], ["H", 0.0, 0.8333, 0.2556], ["H", 1.0, 0.3333, 0.2556], ["La", 0.0427, 0.3836, 0.6612], ["O", 0.9773, 0.5512, 0.6792], ["O", 0.1604, 0.3208, 0.9619], ["O", 0.9868, 0.1004, 0.7841], ["O", 0.7538, 0.8189, 0.8068], ["O", 0.1525, 0.2929, 0.858], ["O", 0.8285, 0.2894, 0.7031], ["La", 0.6039, 0.2277, 0.6754], ["La", 0.8144, 0.9979, 0.6674], ["La", 0.1719, 0.967, 0.87], ["La", 0.9781, 0.858, 0.8051], ["O", 0.8495, 0.2015, 0.9615], ["La", 0.9795, 0.7628, 0.6694], ["O", 0.5307, 0.0147, 0.9603], ["O", 0.5235, 0.487, 0.6311], ["O", 0.2494, 0.7172, 0.8512], ["O", 0.6393, 0.8241, 0.6373], ["La", 0.4632, 0.9139, 0.7381], ["O", 0.6275, 0.1872, 0.8159], ["La", 0.7191, 0.809, 0.858], ["La", 0.1231, 0.7477, 0.9433], ["O", 0.6299, 0.8078, 0.903], ["O", 0.6835, 0.3489, 0.6309], ["O", 0.6546, 0.4792, 0.6784], ["Al", 0.6571, 0.4356, 0.7416], ["O", 0.2328, 0.8238, 0.7025], ["O", 0.3196, 0.5429, 0.8936], ["Al", 0.7512, 0.1322, 0.7222], ["O", 0.2852, 0.0074, 0.7453], ["O", 0.968, 0.9792, 0.9599], ["O", 0.8473, 0.4458, 0.8644], ["O", 0.3994, 0.3359, 0.8198], ["O", 0.0411, 0.2043, 0.6849], ["O", 0.4949, 0.6295, 0.8409], ["O", 0.321, 0.5251, 0.79], ["O", 0.3668, 0.0962, 0.681], ["O", 0.8342, 0.5277, 0.7336], ["La", 0.4188, 0.811, 0.8859], ["La", 0.1578, 0.2993, 0.8076], ["Al", 0.9915, 0.1586, 0.8721], ["O", 0.8584, 0.0698, 0.8465], ["O", 0.6523, 0.8084, 0.9626], ["La", 0.3688, 0.8426, 0.6622], ["O", 0.2885, 0.1053, 0.9619], ["Al", 0.2581, 0.9917, 0.7084], ["O", 0.5579, 0.5291, 0.7382], ["O", 0.6301, 0.3981, 0.7779], ["O", 0.1668, 0.8278, 0.6363], ["O", 0.3109, 0.724, 0.9637], ["La", 0.4304, 0.1741, 0.7941], ["La", 0.5264, 0.6137, 0.6734], ["O", 0.8561, 0.1976, 0.6364], ["La", 0.6823, 0.6506, 0.9342], ["La", 0.7125, 0.9992, 0.9358], ["O", 0.3087, 0.6401, 0.637], ["La", 0.3791, 0.7387, 0.8116], ["O", 0.5287, 0.2874, 0.7238], ["O", 0.4496, 0.7191, 0.7085], ["O", 0.9486, 0.8527, 0.7534], ["O", 0.0135, 0.0323, 0.89], ["La", 0.0831, 0.7288, 0.7486], ["O", 0.996, 0.6674, 0.7927], ["O", 0.6754, 0.5652, 0.887], ["Al", 0.4153, 0.3574, 0.7246], ["O", 0.072, 0.5033, 0.7313], ["La", 0.2807, 0.5305, 0.9408], ["O", 0.0842, 0.5822, 0.9118], ["La", 0.8325, 0.4384, 0.8054], ["O", 0.3311, 0.2003, 0.8968], ["O", 0.2804, 0.3001, 0.7502], ["O", 0.6761, 0.1221, 0.7551], ["La", 0.8724, 0.3801, 0.9326], ["O", 0.5046, 0.0334, 0.6348], ["Al", 0.8063, 0.5819, 0.8626], ["O", 0.3476, 0.3919, 0.6941], ["O", 0.9968, 0.3734, 0.8197], ["O", 0.1809, 0.3302, 0.6327], ["O", 0.5602, 0.9149, 0.8452], ["O", 0.8758, 0.6667, 0.959], ["La", 0.0627, 0.0972, 0.7372], ["O", 0.2724, 0.9055, 0.9078], ["La", 0.2115, 0.1802, 0.6625], ["La", 0.1333, 0.1419, 0.9333], ["O", 0.7293, 0.5564, 0.8287], ["O", 0.6635, 0.3374, 0.9569], ["O", 0.1016, 0.9846, 0.6977], ["O", 0.6152, 0.0323, 0.6964], ["O", 0.5722, 0.8302, 0.7693], ["La", 0.4109, 0.4162, 0.8689], ["O", 0.4785, 0.5048, 0.9581], ["O", 0.8262, 0.6498, 0.6313], ["O", 0.5951, 0.0733, 0.9008], ["O", 0.766, 0.7836, 0.689], ["O", 0.0347, 0.5136, 0.9644], ["La", 0.7515, 0.0306, 0.7947], ["O", 0.2161, 0.0197, 0.8216], ["O", 0.0001, 0.9909, 0.6375], ["O", 0.8296, 0.0281, 0.7247], ["Al", 0.9219, 0.4661, 0.7121], ["La", 0.4653, 0.1425, 0.9299], ["La", 0.5606, 0.5585, 0.7991], ["O", 0.2862, 0.7401, 0.7649], ["La", 0.0894, 0.4886, 0.8664], ["O", 0.9282, 0.2455, 0.8946], ["La", 0.7247, 0.7839, 0.7371], ["La", 0.7129, 0.167, 0.8597], ["O", 0.9369, 0.7653, 0.8597], ["La", 0.2907, 0.5445, 0.7413], ["Al", 0.6804, 0.4954, 0.6428]]}, "definitions": "The barrier for holes is the channel's valence edge less the insulator's, and that for electrons is the insulator's conduction edge less the channel's. By our own rule, the glass's valence edge passes over one filled level for every 20 anions, which in oxides usually puts it 0.2 to 0.7 eV under the highest, and with nitrogen can put it further. Its conduction edge passes over up to as many empty levels that are spread over fewer than ten atoms.", "run_times": ["r²SCAN and HSE06 on the channel's crystal (4 atoms): 11 s on 16 vCPUs (Intel Xeon).", "melt, quench and vibrations of the glass with PET-MAD, 6 runs (100 atoms): 1,351 to 2,062 s each on 4 vCPUs (AMD EPYC).", "r²SCAN relaxation of the glass in the DFT code, 6 runs (100 atoms): 191 to 629 s each on 16 vCPUs (AMD EPYC, Intel Xeon).", "levels of the glass in the DFT code, once with HSE06 and twice with dielectric-dependent PBE0, 6 runs (100 atoms): 270 to 634 s each on 16 vCPUs (AMD EPYC, Intel Xeon).", "melt and quench of the insulator on the channel with PET-MAD, 10 runs (277 atoms): 953 to 3,309 s each on 16 vCPUs (AMD EPYC, Intel Xeon).", "r²SCAN relaxation of the stack in the DFT code, 10 runs (367 atoms): 498 to 1,137 s each on 16 vCPUs (AMD EPYC, Intel Xeon)."]}